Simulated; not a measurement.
{"formula": "VRh2Zn", "space_group": "Pmmm", "property": "altermagnetism and spin splitting", "method": {"name": "r²SCAN", "program": "dft", "known_error": "Its classing of a given order agreed with a second analysis for all 137 antiferromagnets in our tests, so it is as sure as the calculated order and structure."}, "notes": ["The remaining notes are on the crystal's structure and ground state.", "r²SCAN can give a metal moments that are too large, or that the real one lacks, and can choose the wrong order."], "structure": {"cell": {"a": 2.968, "b": 5.89, "c": 6.152}, "sites": [["V", "2m", 0, 0.2292, 0], ["Rh", "2s", 0.5, 0, 0.2611], ["Rh", "2t", 0.5, 0.5, 0.2329], ["Zn", "2n", 0, 0.2653, 0.5]], "relaxed_in": "r²SCAN", "starting_structure": "a calculated one from the Alexandria database"}, "values": {"is_altermagnet": false, "largest_spin_moment_within_a_sphere_μB": 1.06}, "ground_state": {"method": "r²SCAN", "program": "dft", "energy_above_hull_meV_per_atom": 6, "magnetic_order": "antiferromagnetic"}, "notes_on_the_results": {"notes": ["In the calculated order, spins are parallel out to 2.97 Å, and opposed in all of the V–V pairs at 3.19 Å and in none at 4.01 Å. The real crystal's pattern can be another.", "It isn't an altermagnet, since a translation takes one spin's atoms to the other's, which makes the two spins' bands the same at every k-point. None of the orders that were searched is one.", "The remaining notes are on the crystal's structure and ground state.", "The crystal's relaxation began in space group P4/mmm with 4 atoms in the primitive cell, and didn't keep that symmetry.", "Against the structure on which the magnetic orders were first compared, the lowest one's relaxation shifts atoms by up to 0.12 Å."]}}